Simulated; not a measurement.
{"formula": "Ti8NbMo2", "space_group": "C2/m", "property": "altermagnetism and spin splitting", "method": {"name": "r²SCAN", "program": "dft", "known_error": "Its classing of a given order agreed with a second analysis for all 137 antiferromagnets in our tests, so it is as sure as the calculated order and structure."}, "notes": ["In the calculated order, spins are opposed in all of the Ti2–Ti2 pairs at 2.77 Å and in none of the Ti4–Ti4 pairs at 2.83 Å. An element's sites are numbered as they come in the structure. The real crystal's pattern can be another."], "caution": "The crystal's structure or ground state is in some doubt; see the notes after the results.", "structure": {"cell": {"a": 13.277, "b": 4.614, "c": 6.835, "beta": 117.47}, "sites": [["Ti", "4i", 0.1031, 0, 0.4623], ["Ti", "4i", 0.1849, 0, 0.9426], ["Ti", "4i", 0.3514, 0, 0.7928], ["Ti", "4i", 0.45, 0, 0.2674], ["Nb", "2a", 0, 0, 0], ["Mo", "4i", 0.28, 0, 0.3673]], "relaxed_in": "r²SCAN", "starting_structure": "a calculated one from the Alexandria database"}, "values": {"is_altermagnet": false, "largest_spin_moment_within_a_sphere_μB": 0.5}, "ground_state": {"method": "r²SCAN", "program": "dft", "energy_above_hull_meV_per_atom": 52, "magnetic_order": "antiferromagnetic", "kind_of_order_is_decided_in_this_method": false}, "notes_on_the_results": {"notes": ["It isn't an altermagnet, since a translation takes one spin's atoms to the other's, which makes the two spins' bands the same at every k-point. None of the orders that were searched is one.", "The remaining notes are on the crystal's structure and ground state.", "The magnetic order is undecided, since the lowest states are too close to rank with confidence. DFT often gives a metal weak moments that the real one lacks, so this one's may not be real."]}}